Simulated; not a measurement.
{"formula": "Sr3La2N4", "space_group": "C2/m", "property": "electronic permittivity and Born charges", "method": {"name": "HSE06 perturbation theory, with the ions held, on the structure from r²SCAN", "program": "dft", "known_error": "In our tests of HSE06 on 19 crystals without moments, the electronic permittivity was typically 2% from the measured one, and at worst 35% too low."}, "notes": ["HSE06, or a U, can also open a gap in a crystal that is really a metal, and an insulator's response then doesn't apply to it.", "The structure's stability wasn't tested in HSE06."], "caution": "Some of these results are doubtful; see the notes after them.", "values": {"electronic_permittivity": null, "refractive_index": null, "principal_refractive_indices": null, "birefringence": null, "reflectance_below_the_gap": null, "electronic_polarisability_Å3_per_formula_unit": null, "electronic_permittivity_tensor": null, "born_charges_e": null}, "structure": {"cell": {"a": 12.61, "b": 3.774, "c": 9.511, "beta": 120.64}, "sites": [["Sr", "2a", 0, 0, 0], ["Sr", "4i", 0.2085, 0, 0.8254], ["La", "4i", 0.3915, 0, 0.6307], ["N", "4i", 0.2004, 0, 0.3199], ["N", "4i", 0.4104, 0, 0.1236]], "relaxed_in": "r²SCAN", "starting_structure": "a calculated one from the Alexandria database"}, "ground_state": {"method": "r²SCAN", "program": "dft", "energy_above_hull_meV_per_atom": 60, "magnetic_order": "none"}, "notes_on_the_results": {"notes": ["The numbers that follow are only as calculated, and are too unsure to count as results. The response to a field didn't converge with the k-points of our usual mesh, and no finer one was run.", "Electronic permittivity ε∞, with the ions held: 7.98 along b, and from 6.37 to 7.67 in the plane of a and c, with a mean of 7.34. Well below the gap and above the vibrations, the mean gives a refractive index of 2.710, and the birefringence is 0.301.", "Born charges in e, as means over directions: Sr1 +2.28 (principal values +2.04, +2.33 and +2.48), Sr2 +2.15 (principal values +1.58, +2.39 and +2.49), La +3.66 (principal values +1.94, +4.52 and +4.54), N1 −3.59 (principal values −5.03, −3.07 and −2.67), N2 −3.37 (principal values −4.30, −3.06 and −2.73).", "The crystal has no gap in r²SCAN, and a separate run found one of 0.21 eV in HSE06.", "Where the gap without exact exchange is narrow or closed, as it is here, HSE06's electronic permittivity can be far off.", "The remaining notes are on the crystal's structure and ground state.", "The ground state's bands, in r²SCAN, touch or overlap only slightly, and that functional can close a real gap."]}, "run_times": {"this_property": ["HSE06 single point (9 atoms, 48 k-points): 15 s on 16 vCPUs (AMD EPYC).", "HSE06 DFPT permittivity and Born charges with their ground state (9 atoms, 48 k-points): 22 min on 16 vCPUs (Intel Xeon).", "Together these used 5.9 vCPU-hours."]}}